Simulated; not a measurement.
{"formula": "Ba2La2Cu2Fe2O11", "space_group": "P4mm", "property": "magnetic ground state among collinear orders", "method": {"name": "r²SCAN+U (U = 3 eV on Cu and 2.5 eV on Fe)", "program": "dft", "known_error": "On oxides and halides with a U in our tests, it told rightly whether a magnet has a net moment or is an antiferromagnet in 158 of 184, missed measured ordered moments by 0.3 μB on average, and gave an order to 10 of 11 that really have none. Its competing phases and elements may have used any of our builds. Put on one zero, their energies agreed within 0.13 meV per atom in nine of ten, but about one magnetic run in fifty ended in another state."}, "notes": ["The moments are spins alone, and a site's is that within a sphere whose radius is about 0.4 of its atom's shortest bond.", "A label such as Cu1 counts that element's sites, in the structure's order.", "The polarisation is averaged over about 0.1 eV."], "caution": "Some of these results are doubtful; see the notes after them.", "structure": {"cell": {"a": 5.572, "c": 7.833}, "sites": [["Ba", "2c", 0.5, 0, 0], ["La", "2c", 0.5, 0, 0.4923], ["Cu", "1a", 0, 0, 0.754], ["Cu", "1b", 0.5, 0.5, 0.2571], ["Fe", "1a", 0, 0, 0.2489], ["Fe", "1b", 0.5, 0.5, 0.7278], ["O", "1a", 0, 0, 0.0028], ["O", "1a", 0, 0, 0.5066], ["O", "1b", 0.5, 0.5, 0.5015], ["O", "4d", 0.2529, 0.2529, 0.266], ["O", "4d", 0.266, 0.266, 0.7467]], "relaxed_in": "r²SCAN+U (U = 3 eV on Cu and 2.5 eV on Fe)", "starting_structure": "a calculated one from the Alexandria database"}, "values": {"magnetic_order": "ferrimagnetic", "kind_of_order_is_decided_in_this_method": true, "net_moment_μB_per_formula_unit": 6.0, "magnetisation_T": 0.29, "site_moments_μB": {"Cu1": -0.71, "Cu2": -0.65, "Fe1": 3.75, "Fe2": 3.03, "O3": -0.05, "O4": -0.04}, "spin_polarisation_at_fermi_level_percent": 92, "whole_band_gap_of_the_insulating_spin_eV": 1.46, "list_of_orders": [{"order": "the ground state's order (spins opposed in all of the Cu2–Fe2 pairs at 3.76 Å, all of the Cu1–Fe1 pairs at 3.86 Å, all of the Cu2–Fe1 pairs at 3.93 Å and all of the Cu1–Fe2 pairs at 3.94 Å)", "energy_meV_per_magnetic_atom": -112}, {"order": "spins opposed in all of the Cu2–Fe2 pairs at 3.76 Å, all of the Cu1–Fe1 pairs at 3.86 Å, all of the Cu2–Fe1 pairs at 3.93 Å and none of the Cu1–Fe2 pairs at 3.94 Å", "energy_meV_per_magnetic_atom": -102}, {"order": "spins opposed in all of the Cu2–Fe2 pairs at 3.76 Å, none of the Cu1–Fe1 pairs at 3.86 Å, all of the Cu2–Fe1 pairs at 3.93 Å and all of the Cu1–Fe2 pairs at 3.94 Å", "energy_meV_per_magnetic_atom": -88}, {"order": "parallel spins", "energy_meV_per_magnetic_atom": 0}]}, "ground_state": {"method": "r²SCAN+U", "program": "dft", "energy_above_hull_meV_per_atom": 77}, "notes_on_the_results": {"notes": ["By their coarse meshes of k-points, the list's energies can be several meV off.", "Spins are opposed in all of the Cu2–Fe2 pairs at 3.69 Å and in all of the Cu1–Fe1 pairs at 3.88 Å. The pairs that O bridges at over 140° are Cu–O–Fe at 3.69 to 3.96 Å (174 to 180°), all opposed.", "This is the lowest state found from 33 collinear starts. The list's distances and energies, per Cu or Fe atom, are from rougher runs with fewer k-points, on the structure relaxed from parallel spins. With the two compared states relaxed and with the full k-points, this state lies 124 meV per Cu or Fe atom below parallel spins. The list leaves out further states, from −83 up.", "The Cu and Fe ions lie on a symmetry axis and, by a rough count from the net moment, may have their d level partly filled, and no run started from a Jahn–Teller distortion that alternates from ion to ion. So r²SCAN+U could have missed a gap that needs such a distortion, or an order of the orbitals or charges.", "The electrons with a U may settle in several states, and this is the lowest that a search found in this cell.", "It is a half-metal, with its gap in the minority spin. The polarisation's average reaches an edge of that gap, so the polarisation isn't a half-metal's 100% in the other spin, and the crystal may only be near one.", "The crystal comes out as a metal with its U, which suits insulators: a U favours moments, and an order of charges or orbitals that would open a gap can be missed."]}}